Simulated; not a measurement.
{"formula": "BiSI", "space_group": "P2_1/m", "property": "spin–orbit splittings at the band edges", "method": {"name": "r²SCAN with spin–orbit coupling", "program": "dft", "known_error": "In our tests on 11 semiconductors with no atom heavier than tellurium, r²SCAN's split-off energies were typically 5% under the measured ones (in Carrier and Wei, arXiv:cond-mat/0403409), while its gaps are usually too narrow, and its spin splittings have had only one test against measurement (Sakano et al., arXiv:1205.3005)."}, "notes": ["The bands, and so the gap, were made self-consistent with spin–orbit coupling, with no atom moved.", "The crystal has an inversion, which with time reversal keeps every level twofold, so no band's spins are split.", "Coordinates of k are in the reciprocal axes of the conventional cell.", "The remaining notes are on the crystal's structure and ground state.", "Without spin–orbit coupling, the gap in r²SCAN+rVV10 of a compound of Pb, Bi or Po can be far wider than the real one, as it is in PbTe and Bi₂Te₃.", "With spin–orbit coupling a gap in r²SCAN+rVV10 is usually too narrow, so it needn't be nearer the real one than the gap without."], "structure": {"cell": {"a": 7.41, "b": 4.157, "c": 6.785, "beta": 93.94}, "sites": [["Bi", "2e", 0.2188, 0.25, 0.0166], ["S", "2e", 0.9185, 0.25, 0.7777], ["I", "2e", 0.6149, 0.25, 0.2859]], "relaxed_in": "r²SCAN+rVV10", "starting_structure": "a calculated one from the Open Quantum Materials Database"}, "values": {"r²SCAN_gap_without_the_coupling_eV": 1.82, "r²SCAN_gap_with_the_coupling_eV": 1.04, "valence_top_at": "near k = (0.5, 0.12, 0)", "conduction_bottom_at": "zone-boundary point k = (0, 0, 0.5)", "valence_spin_splitting_meV": 0, "valence_spin_splitting_coefficient_α_eV_Å": 0, "conduction_spin_splitting_meV": 0, "conduction_spin_splitting_coefficient_α_eV_Å": 0}, "measured": ["Measured on BiSI (Pnma): band gap 1.63 eV (band-edge photoluminescence peak at room temperature).", "Measured on BiSI (Pnma): band gap 1.5 eV (powder, room-temperature diffuse reflectance).", "Measured on BiSI (Pnma): optical gap 1.56 eV (light polarised E parallel to c)."], "ground_state": {"method": "r²SCAN+rVV10", "program": "dft", "energy_above_hull_meV_per_atom": 33, "magnetic_order": "none"}, "notes_on_the_results": {"notes": ["Without the coupling, neither edge is a threefold level that lies clear of the other bands, so no split-off energy is given.", "The remaining notes are on the crystal's structure and ground state.", "The crystal lies 33 meV per atom above another structure of this formula, a measured one (COD 1535800) in space group Pnma."]}, "run_times": {"this_property": ["r²SCAN single point, 2 runs (6 atoms): 9 s (48 k-points) and 18 s (180 k-points) on 4 vCPUs (Intel Xeon).", "r²SCAN single point with band energies, 2 runs (6 atoms, 48 k-points): 17 s (bands at 39 k-points) and 23 s (bands at 102 k-points) on 4 vCPUs (Intel Xeon).", "r²SCAN+SOC single point with band energies (6 atoms, 48 k-points, with a search for the band edges over many further k-points): 9 s on 16 vCPUs (Intel Xeon).", "Together these used 6.9 vCPU-minutes."]}}